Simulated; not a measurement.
{"formula": "KNb2PS10", "space_group": "Pca2_1", "property": "electric field gradients and quadrupole couplings", "method": {"name": "r²SCAN+rVV10", "program": "dft", "known_error": "In our tests on 74 crystals, 83 quadrupole couplings of various elements lay typically 10% from the measured ones, and within 25% four times in five, though small ones can be far off."}, "notes": ["The gradients are for atoms at rest. Vzz is the tensor's principal value of largest size. A coupling is the size of eQVzz/h, for the isotope's tabulated quadrupole moment Q (Stone, IAEA, INDC(NDS)-0833, 2021). A site's number counts its element's sites in the structure's order.", "The remaining notes are on the crystal's structure and ground state.", "The gap in r²SCAN+rVV10 is typically 20 to 30% too narrow, by our tests."], "caution": "Some of these results are doubtful; see the notes after them.", "structure": {"cell": {"a": 13.027, "b": 7.484, "c": 13.308}, "sites": [["K", "4a", 0.1183, 0.002, 0], ["Nb", "4a", 0.0249, 0.5521, 0.2346], ["Nb", "4a", 0.1842, 0.5722, 0.7356], ["P", "4a", 0.1608, 0.9028, 0.3128], ["S", "4a", 0.0327, 0.8966, 0.222], ["S", "4a", 0.0503, 0.6329, 0.8717], ["S", "4a", 0.0539, 0.6548, 0.6076], ["S", "4a", 0.0996, 0.397, 0.5971], ["S", "4a", 0.1082, 0.3795, 0.867], ["S", "4a", 0.1504, 0.0869, 0.4187], ["S", "4a", 0.1683, 0.6414, 0.3669], ["S", "4a", 0.1708, 0.5552, 0.1055], ["S", "4a", 0.1756, 0.3394, 0.2002], ["S", "4a", 0.2065, 0.9153, 0.7301]], "relaxed_in": "r²SCAN+rVV10", "starting_structure": "a calculated one from the Materials Project"}, "values": {"sites": {"K": {"Vzz_1e21_V_per_m2": -1.51, "asymmetry": 0.73, "isotope": "39K", "quadrupole_coupling_size_MHz": 2.2, "highest_NQR_line_MHz": 1.19}, "Nb1": {"Vzz_1e21_V_per_m2": -4.63, "asymmetry": 0.92, "Vzz_axis": "at 70° to its shortest bond (to S)", "isotope": "93Nb", "quadrupole_coupling_size_MHz": 35.8, "highest_NQR_line_MHz": 5.54}, "Nb2": {"Vzz_1e21_V_per_m2": -4.61, "asymmetry": 0.98, "isotope": "93Nb", "quadrupole_coupling_size_MHz": 35.7, "highest_NQR_line_MHz": 5.46}, "P": {"Vzz_1e21_V_per_m2": -2.76, "asymmetry": 0.69}, "S1": {"Vzz_1e21_V_per_m2": 16.0, "asymmetry": 0.86, "isotope": "33S", "quadrupole_coupling_size_MHz": 26.9, "highest_NQR_line_MHz": 15.0}, "S2": {"Vzz_1e21_V_per_m2": 21.2, "asymmetry": 0.13, "isotope": "33S", "quadrupole_coupling_size_MHz": 35.6, "highest_NQR_line_MHz": 17.9}, "S3": {"Vzz_1e21_V_per_m2": 19.5, "asymmetry": 0.13, "isotope": "33S", "quadrupole_coupling_size_MHz": 32.7, "highest_NQR_line_MHz": 16.4}, "S4": {"Vzz_1e21_V_per_m2": 20.1, "asymmetry": 0.13, "isotope": "33S", "quadrupole_coupling_size_MHz": 33.7, "highest_NQR_line_MHz": 16.9}, "S5": {"Vzz_1e21_V_per_m2": 20.3, "asymmetry": 0.12, "isotope": "33S", "quadrupole_coupling_size_MHz": 34.0, "highest_NQR_line_MHz": 17.0}, "S6": {"Vzz_1e21_V_per_m2": 17.0, "asymmetry": 0.18, "isotope": "33S", "quadrupole_coupling_size_MHz": 28.5, "highest_NQR_line_MHz": 14.3}, "S7": {"Vzz_1e21_V_per_m2": 13.2, "asymmetry": 0.14, "isotope": "33S", "quadrupole_coupling_size_MHz": 22.1, "highest_NQR_line_MHz": 11.1}, "S8": {"Vzz_1e21_V_per_m2": 21.3, "asymmetry": 0.28, "isotope": "33S", "quadrupole_coupling_size_MHz": 35.7, "highest_NQR_line_MHz": 18.1}, "S9": {"Vzz_1e21_V_per_m2": 20.6, "asymmetry": 0.34, "isotope": "33S", "quadrupole_coupling_size_MHz": 34.5, "highest_NQR_line_MHz": 17.6}, "S10": {"Vzz_1e21_V_per_m2": 16.0, "asymmetry": 0.73, "isotope": "33S", "quadrupole_coupling_size_MHz": 26.9, "highest_NQR_line_MHz": 14.6}}}, "ground_state": {"method": "r²SCAN+rVV10", "program": "dft", "energy_above_hull_meV_per_atom": 0, "magnetic_order": "none"}, "notes_on_the_results": {"notes": ["By Löwdin's projections, Nb1's d orbitals hold 4.05 electrons, and dxy + dx²−y² − (dxz + dyz)/2 − dz² is −0.26, with z along the axis of Vzz; Nb2's d orbitals hold 4.05 electrons, and dxy + dx²−y² − (dxz + dyz)/2 − dz² is −0.26, with z along the axis of Vzz. These counts move charge from anions to cations, so they compare only between sites with like neighbours, and to about 0.03 electron. A positive imbalance makes Vzz more positive, but uneven p orbitals, which aren't counted, often outweigh it.", "Where the asymmetry is near 1, Vzz's sign and axis say little."]}, "run_times": {"this_property": ["r²SCAN+rVV10 single point with electric field gradients (56 atoms, 45 k-points): 65 s on 16 vCPUs (Intel Xeon).", "r²SCAN+rVV10 single point (56 atoms, 45 k-points): 87 s on 16 vCPUs (AMD EPYC).", "Together these used 41 vCPU-minutes."]}}